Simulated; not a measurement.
{"formula": "TlIn5S6", "space_group": "P2_1/m", "property": "a calculation that gave no result", "of": {"calculation": "a search for hops in a learned potential", "settings": {"ion": "S", "by": "interstitial"}}, "method": {"name": "a search for hops in a learned potential, for the crystal as relaxed in r²SCAN+rVV10", "program": "UPET 0.3.1, and the DFT code"}, "notes": ["The remaining notes are on the crystal's structure and ground state.", "The gap in r²SCAN+rVV10 is typically 20 to 30% too narrow, by our tests."], "structure": {"cell": {"a": 8.796, "b": 3.924, "c": 17.499, "beta": 95.25}, "sites": [["Tl", "2e", 0.1185, 0.25, 0.2168], ["In", "2e", 0.1982, 0.25, 0.007], ["In", "2e", 0.3892, 0.25, 0.888], ["In", "2e", 0.4665, 0.25, 0.3838], ["In", "2e", 0.7305, 0.25, 0.3126], ["In", "2e", 0.8438, 0.25, 0.5447], ["S", "2e", 0.1938, 0.25, 0.7671], ["S", "2e", 0.3373, 0.25, 0.5071], ["S", "2e", 0.4441, 0.25, 0.1333], ["S", "2e", 0.7028, 0.25, 0.6684], ["S", "2e", 0.9074, 0.25, 0.9244], ["S", "2e", 0.966, 0.25, 0.4119]], "relaxed_in": "r²SCAN+rVV10", "starting_structure": "a calculated one from the Materials Project"}, "ground_state": {"method": "r²SCAN+rVV10", "program": "dft", "energy_above_hull_meV_per_atom": 0, "magnetic_order": "none"}, "notes_on_the_results": {"notes": ["No barrier is given for interstitial S, since the learned potential PET-MAD lets the extra S bond to another, as a neutral atom would and an ion wouldn't, so it may have missed the ion's own hops. So DFT had no sound path to calculate. The search ran in the learned potential PET-MAD, in a supercell of 72 atoms that repeats every 8.8 Å, with the crystal's lattice held. The interstitial and its saddles were then relaxed again in a cell of 288 atoms (21.1 Å), whose energies are given. The potential has no notion of charge. The interstitial is at (0.61, 0.75, 0.01), with 2 In at 2.40 Å and 3 S at 3.22 to 3.76 Å. Energies are counted from the interstitial's lowest form. The hops are one of 2.70 Å, with its saddle at 1.45 eV; one of 3.92 Å along b, at 1.52 eV; one in which 2 atoms move together, by 5.82 and 3.70 Å, at 2.02 eV; one in which 2 atoms move together, by 4.32 and 3.68 Å, at 2.29 eV in the smaller cell. A saddle that is given only for the smaller cell couldn't be followed into the larger. As the potential relaxes them, without DFT, the hops that it followed to a saddle cross the crystal along b at 1.45 eV. That figure doesn't count as a value. Every barrier, place, length and energy here, but the perfect crystal's, comes from structures that the learned potential relaxed and DFT didn't. In the supercell the potential has 1.41 eV for the saddle that limits its own easiest path, and on the same structures, with no atom moved, a second potential, PET-OMat, has 1.32 eV."]}, "run_times": {"this_calculation": ["The learned potential PET-MAD, relaxations and nudged elastic bands for an interstitial's hops, then single points of the smaller cell in PET-OMat (73 atoms, at least 4 paths, minima and saddles relaxed again with 289 atoms): 3.1 h on 16 vCPUs (Intel Xeon)."]}}